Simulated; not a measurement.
{"formula": "La2Ir3Ge5", "space_group": "Ibam", "property": "surface energy and work function", "of": {"face": "(1 1 0)", "terminations": ["Ge, with 2 Ir at 0.42 Å beneath it as cut", "La, with 2 Ge at 0.70 Å beneath it as cut"]}, "method": {"name": "r²SCAN on a slab", "program": "dft", "known_error": "In our r²SCAN tests, work functions were 0.2 eV too low on average and up to 0.7 (37 faces of 16 crystals), and five elements' mean surface energies within 21% of measurement; compounds' are untested."}, "notes": ["The surface stress is rough: in our test on one face of a metal, it went from 0.8 to 1.9 N/m with the mesh and the thickness.", "The cut breaks 16.5 La–Ge (3.05 to 3.37 Å), 12.4 La–Ir (3.20 to 3.54 Å), 10.3 Ir–Ge (2.44 to 2.75 Å) and 4.1 Ge–Ge (2.69 Å) bonds per nm², for the two new faces together.", "The slab's two sides differ, so its energy and stress are their means, and any pair of numbers is in the order of the terminations.", "The slab is bare and stoichiometric. A learned potential (PET-OMat) chose its cut and starting positions, from which r²SCAN relaxed it, with its middle held. A reconstruction may have been missed, and no other thickness was tried.", "The values leave out spin–orbit coupling."], "values": {"mean_surface_energy_J_per_m2": 1.35, "work_function_eV": [4.52, 3.3], "mean_tensile_surface_stress_averaged_over_directions_N_per_m": 1.0, "outer_atoms_move_out_from_slab_middle_A": [{"Ge": 0.0}, {"La": -0.21}]}, "structure": {"cell": {"a": 10.264, "b": 12.06, "c": 6.123}, "sites": [["La", "8j", 0.2306, 0.3685, 0], ["Ir", "4a", 0, 0, 0.25], ["Ir", "8j", 0.111, 0.6403, 0], ["Ge", "4b", 0.5, 0, 0.25], ["Ge", "8g", 0, 0.2278, 0.25], ["Ge", "8j", 0.1561, 0.1019, 0]], "relaxed_in": "r²SCAN", "starting_structure": "a calculated one from the Materials Project", "slab": {"atoms": 40, "thickness_A": 15.6, "surface_cell": {"a": 6.12, "b": 8.49, "gamma": 68.9}}}, "ground_state": {"method": "r²SCAN", "program": "dft", "energy_above_hull_meV_per_atom": 0, "magnetic_order": "none"}, "notes_on_the_results": {"notes": ["Another cut of this face gives 1.39 J/m², as the mean of its two sides."]}, "run_times": {"this_property": ["The learned potential PET-OMat, first guess at the structure, which DFT may not use (20 atoms): 12 s on 4 vCPUs (AMD EPYC).", "The learned potential PET-OMat, screening and relaxations of candidate slabs, 3 runs (at most 112 atoms): from 92 s (1 face) to 4.0 min (13 faces) on 16 vCPUs, summing to 7.2 min.", "r²SCAN relaxation in a fixed cell (40 atoms, 24 k-points, cell with vacuum, 5 steps): 5 s on one H100 GPU.", "r²SCAN relaxation in a fixed cell, 3 runs (cell with vacuum): from 70 s (40 atoms, 36 k-points, 7 steps) to 6.0 min (100 atoms, 12 k-points, 8 steps) on 16 vCPUs, summing to 13 min.", "r²SCAN single point, 8 runs: from 55 s (40 atoms, 54 k-points, cell with vacuum) to 11 min (80 atoms, 35 k-points, cell with vacuum) on 16 vCPUs, summing to 31 min.", "Together these used 14 vCPU-hours and 5 s of an H100.", "These runs were for 4 cuts of its faces together."]}}